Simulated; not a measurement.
{"formula": "CaSnO3", "space_group": "P2_1/c", "property": "Mössbauer parameters", "of": {"nucleus": "119Sn"}, "method": {"name": "r²SCAN", "program": "dft", "known_error": "In our tests its isomer shifts missed 27 measured ones by 0.12 mm/s on average, and its splittings were typically a quarter off, and too large for tin(II)."}, "notes": ["The parameters are for atoms at rest. Velocities are for the γ ray of 23.87 keV. The splitting has the sign of eQVzz, for the excited level's tabulated quadrupole moment Q of −132 mb (Stone, IAEA, INDC(NDS)-0833, 2021).", "The isomer shift is against CaSnO₃ or SnO₂, from the density at the nucleus by a straight line that is fitted to the measured shifts of 27 sites. How well it ranks similar crystals hasn't been tested.", "Spin–orbit coupling is left out, which can move the gradients at and beside Sn. In our tests it moved some heavy elements' by next to nothing, and Bi's in Bi₂Se₃ by over half.", "The remaining notes are on the crystal's structure and ground state.", "The gap in r²SCAN is typically 20 to 30% too narrow, by our tests."], "values": {"sites": {"Sn": {"isomer_shift_mm_per_s": 0.21, "quadrupole_splitting_mm_per_s": 1.1, "Vzz_1e21_V_per_m2": -12.7, "asymmetry": 0.49, "Vzz_axis": "towards a neighbouring O"}}}, "structure": {"cell": {"a": 6.433, "b": 5.499, "c": 7.324, "beta": 95.78}, "sites": [["Ca", "4e", 0.1122, 0.2317, 0.1638], ["Sn", "4e", 0.406, 0.7376, 0.0757], ["O", "4e", 0.1118, 0.68, 0.6114], ["O", "4e", 0.3054, 0.0868, 0.4498], ["O", "4e", 0.4322, 0.5606, 0.3319]], "relaxed_in": "r²SCAN", "starting_structure": "a calculated one from the Alexandria database"}, "ground_state": {"method": "r²SCAN", "program": "dft", "energy_above_hull_meV_per_atom": 52, "magnetic_order": "none"}, "notes_on_the_results": {"notes": ["By Löwdin's projections, Sn's valence shell holds 0.82 s and 1.50 p electrons, of which the p orbital along the axis of Vzz holds 0.51 electrons, and the two across it 0.49 each on average. These counts move charge from anions to cations, so they compare only between sites with like neighbours, and to about 0.03 electron. In our tests an imbalance of under 0.2 electron followed the gradient poorly. In a few test crystals an s electron was worth about +3.6 mm/s of shift, and a p electron −0.4.", "The remaining notes are on the crystal's structure and ground state.", "The crystal lies 52 meV per atom above another structure of this formula, a measured one (COD 9015404) in space group Pnma."]}, "run_times": {"this_property": ["r²SCAN single point with electric field gradients (20 atoms, 150 k-points): 8 s on 16 vCPUs (AMD EPYC).", "r²SCAN single point (20 atoms, 150 k-points): 12 s on 16 vCPUs (AMD EPYC).", "Together these used 5.3 vCPU-minutes."]}}